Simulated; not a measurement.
{"formula": "LaAg3Ti4O12", "space_group": "Im-3", "property": "optical response and colour of a metal", "method": {"name": "r²SCAN", "program": "dft", "known_error": "In our tests on 21 metals, its reflectance near 633 nm missed the measured one by 4 percentage points in the median, but by 19 to 28 in copper, TiN and AuAl₂, and in an earlier test by 38 in VN."}, "notes": ["The spectrum is that of independent particles, without local fields or spin–orbit coupling. The free electrons' damping isn't calculated, but taken as 0.1 eV. The transitions between bands are smeared by 0.1 eV, and their lifetimes, which would smooth peaks and dips, are left out.", "A reflectance is a flat surface's at normal incidence, and the colour is that of its mirror reflection in daylight. They and ε are means over polarisations. The film is free-standing and has that mean ε, and the sunlight is AM1.5G. The sphere is far smaller than the wavelength, and a value for a range is a mean over photon energy. The dip is the lowest clear local minimum from 390 to 750 nm, and its place is only rough.", "These are the figures of the magnetic order that is given, and can change much with that order. The plasma energy and colour can be far off if the moments are false. r²SCAN misplaces the f levels of La, so the transitions from or to them are unreliable.", "The lowest plasmon is taken as the first energy at which ε₁ rises through zero with an ε₂ under 2, or under 5 if that zero is sharp. The strongest peak of energy loss can lie far higher.", "The remaining notes are on the crystal's structure and ground state.", "Without a U, r²SCAN can turn an insulating oxide or halide with moments into a metal.", "r²SCAN can give a metal moments that are too large, or that the real one lacks, and can choose the wrong order."], "values": {"unscreened_plasma_energy_of_free_electrons_eV": 1.51, "lowest_plasmon_eV": 0.55, "interband_onset_eV": null, "width_of_clear_window_above_plasmon_eV": 0.66, "reflectance_percent": {"450 nm": 25, "550 nm": 27, "633 nm": 30, "650 nm": 30}, "permittivity_at_633_nm": {"ε1": 9.5, "ε2": 5.0}, "dip_in_reflectance": {"wavelength_nm": 480, "reflectance_percent": 22}, "interband_ε2": {"0.5 eV": 0.01, "0.75 eV": 0.0, "1 eV": 0.13, "1.25 eV": 1.2, "1.5 eV": 1.9, "2 eV": 5.3, "3 eV": 4.8, "5 eV": 5.4}, "colour_CIELAB": {"L*": 59, "a*": 3, "b*": 5, "C*": 6}, "sunlight_absorbed_by_an_opaque_piece_percent": 76, "daylight_through_a_10_nm_film_percent": 56, "absorption_of_a_small_sphere_in_water_um2_per_um3": {"400 to 700 nm": 9.0, "700 to 1350 nm": 1.4}, "mean_interband_ε2_from_800_to_2500_nm": 0.63}, "structure": {"cell": {"a": 7.649}, "sites": [["Ag", "6b", 0, 0.5, 0.5], ["La", "2a", 0, 0, 0], ["Ti", "8c", 0.25, 0.25, 0.25], ["O", "24g", 0, 0.1962, 0.2833]], "relaxed_in": "r²SCAN", "starting_structure": "a calculated one from the Open Quantum Materials Database"}, "ground_state": {"method": "r²SCAN", "program": "dft", "energy_above_hull_meV_per_atom": 22, "magnetic_order": "ferromagnetic"}, "notes_on_the_results": {"notes": ["With the transitions between bands, the lowest plasmon lies at 0.55 eV, where the mean ε₁ rises through zero and ε₂, with the free electrons' part, is 1.3.", "Up to 8 eV, the mean ε₂ of the transitions between bands has local peaks of 5.7 at 2.2 eV, 6.4 at 4.0 eV, 6.1 at 4.7 eV and 5.1 at 6.9 eV. It is already over 1 at 0.3 eV, the lowest energy that is looked at, so no onset is given. But it falls under 1 higher up. Counting only energies below 5 eV, it stays there longest from 0.35 eV, and that stretch ends at 1.22 eV. It stays under 1 from the plasmon up to 1.22 eV, which is a clear window of 0.66 eV.", "Between 0.5 and 5 eV, a small sphere of it in water absorbs with its most prominent peak at 2.44 eV, where its cross-section for each volume is 11 μm² per μm³ and ε is 5.7 + 4.6i. By 5 eV that cross-section has risen further, to 37. The sphere's plasmon needs ε₁ near −3.5 and a small ε₂.", "The remaining notes are on the crystal's structure and ground state.", "The ground state's Fermi level lies about 0.4 eV below a gap of about 0.8 eV, with 2 holes between them for every 20 atoms."]}, "run_times": {"this_property": ["r²SCAN single point with independent-particle optics (20 atoms, 8×8×8 k-mesh, 201 bands, k·p interpolation between the k-points, spin-polarised): 54 s on 16 vCPUs (AMD EPYC)."]}}